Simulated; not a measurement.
{"formula": "Rb2Hg2IrO6", "space_group": "P-1", "property": "effective masses", "method": {"name": "r²SCAN without spin–orbit coupling or phonons, as the bare bands' conductivity masses, averaged over each edge's carriers at 300 K", "program": "The DFT code and BoltzTraP2 26.3.1"}, "notes": ["A carrier's mass is the harmonic mean over directions.", "The distance to the next band is the least at one k-point, among the states within 0.1 eV of the edge.", "Spin–orbit coupling on its heavy atoms can change the masses markedly.", "The moments are held in their order, which a real crystal may have lost at 300 K. Another order, even of nearly the same energy, can halve or double a heavy mass.", "Values are capped at 50 mₑ. A heavier mass is only rough, and the interpolation's noise can make it far too light.", "The remaining notes are on the crystal's structure and ground state.", "The magnetic orders were compared without spin–orbit coupling, which is strong on Ir, and can change which is lowest.", "r²SCAN can choose the wrong magnetic order, or give one to a crystal that really has none."], "caution": "Some of these results are doubtful; see the notes after them.", "values": {"electron_mass_mₑ": 6.1, "electron_masses_by_direction_mₑ": {"at 5° from b": 3.0, "at 8° from c": 6.4, "normal to the bc plane": "over 50"}, "electron_density_of_states_mass_mₑ": 6.0, "effective_density_of_conduction_states_at_300_K_per_cm3": 3.7e+20, "distance_to_the_next_conduction_band_of_its_spin_eV": 0.36, "hole_mass_mₑ": 6.7, "hole_masses_by_direction_mₑ": {"at 10° from b": 3.3, "at 24° from c": 8.2, "at 5° from the normal to the bc plane": 40}, "hole_density_of_states_mass_mₑ": 7.3, "effective_density_of_valence_states_at_300_K_per_cm3": 4.9e+20, "distance_to_the_next_valence_band_of_its_spin_eV": 0.02}, "structure": {"cell": {"a": 5.746, "b": 6.12, "c": 6.736, "alpha": 103.02, "beta": 101.38, "gamma": 114.97}, "sites": [["Rb", "2i", 0.1546, 0.7962, 0.4842], ["Hg", "2i", 0.3667, 0.7033, 0.0013], ["Ir", "1a", 0, 0, 0], ["O", "2i", 0.0069, 0.6839, 0.853], ["O", "2i", 0.2357, 0.1978, 0.8531], ["O", "2i", 0.3068, 0.0962, 0.2304]], "relaxed_in": "r²SCAN", "starting_structure": "a calculated one from the Alexandria database"}, "ground_state": {"method": "r²SCAN", "program": "dft", "energy_above_hull_meV_per_atom": 37, "magnetic_order": "antiferromagnetic"}, "notes_on_the_results": {"notes": ["Electrons: 3.01 mₑ at 5° from b, 6.36 at 8° from c and 230 normal to the bc plane, with a harmonic mean of 6.08. Their density-of-states mass, with all bands and valleys, is 5.97 mₑ. At the edge's own wavevector, the next band of its spin lies 0.52 eV higher. Among the states within 0.1 eV of the edge, that vertical distance falls to about 0.36 eV.", "The gap of these bands, 0.80 eV, is well under HSE06's, 1.93, so their edges may be other states than the real ones, or have other shapes.", "The magnetic cell is twice as large as the crystal's primitive cell. That folds the bands, so the next band can be the same one, brought from another wavevector.", "The remaining notes are on the crystal's structure and ground state.", "The crystal's relaxation began in space group C2/m with 11 atoms in the primitive cell, and didn't keep that symmetry.", "Against the structure on which the magnetic orders were first compared, the lowest one's relaxation strains the crystal by up to 6.5% and shifts atoms by up to 0.47 Å.", "Without a U, the gap in r²SCAN of a compound with moments on an open d shell can be several times too narrow."], "on_the_method": {"known_error": "We have no test on magnets or on bands as narrow as its electrons' and holes', whose masses depend strongly on the functional, and whose real carriers often hop as small polarons."}}, "run_times": {"this_property": ["r²SCAN single point with band energies, 4 runs (22 atoms, 108 k-points, spin-polarised): from 58 s (bands at 74 k-points) to 2.4 min (bands at 320 k-points) on 16 vCPUs (Intel Xeon), summing to 6.9 min.", "BoltzTraP2, band interpolation and Boltzmann transport (22 atoms, 10 bands, 338 irreducible k-points): 5 s on 4 vCPUs (AMD EPYC).", "Together these used 1.9 vCPU-hours."]}}